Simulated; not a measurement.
{"formula": "HfZnIn", "space_group": "P-6m2", "property": "electric field gradients and quadrupole couplings", "method": {"name": "r²SCAN", "program": "dft", "known_error": "In our tests on 74 crystals, 83 quadrupole couplings of various elements lay typically 10% from the measured ones, and within 25% four times in five, though small ones can be far off."}, "notes": ["The gradients are for atoms at rest. Vzz is the tensor's principal value of largest size. A coupling is the size of eQVzz/h, for the isotope's tabulated quadrupole moment Q (Stone, IAEA, INDC(NDS)-0833, 2021).", "Spin–orbit coupling is left out, which can move the gradients at and beside Hf and In. In our tests it moved some heavy elements' by next to nothing, and Bi's in Bi₂Se₃ by over half."], "caution": "Some of these results are doubtful; see the notes after them.", "structure": {"cell": {"a": 4.543, "c": 3.193}, "sites": [["Hf", "1a", 0, 0, 0], ["Zn", "1d", "1/3", "2/3", 0.5], ["In", "1f", "2/3", "1/3", 0.5]], "relaxed_in": "r²SCAN", "starting_structure": "a calculated one from the Alexandria database"}, "values": {"sites": {"Hf": {"Vzz_1e21_V_per_m2": -30.5, "asymmetry": 0.0, "isotope": "177Hf", "quadrupole_coupling_size_MHz": 2486, "highest_NQR_line_MHz": 533}, "Zn": {"Vzz_1e21_V_per_m2": 1.18, "asymmetry": 0.0, "isotope": "67Zn", "quadrupole_coupling_size_MHz": 3.47, "highest_NQR_line_MHz": 1.04}, "In": {"Vzz_1e21_V_per_m2": 8.04, "asymmetry": 0.0, "Vzz_axis": "along c", "isotope": "115In", "quadrupole_coupling_size_MHz": 150, "highest_NQR_line_MHz": 25.0}}}, "ground_state": {"method": "r²SCAN", "program": "dft", "energy_above_hull_meV_per_atom": 70, "magnetic_order": "none"}, "notes_on_the_results": {"notes": ["By Löwdin's projections, In's p orbital along the axis of Vzz holds 0.82 electrons, and the two across it 1.02 each on average. These counts move charge from anions to cations, so they compare only between sites with like neighbours, and to about 0.03 electron. In our tests an imbalance of under 0.2 electron followed the gradient poorly.", "At Hf and Zn, a coarser mesh of k-points may change the gradient by up to a quarter, or by 0.04 × 10²¹ V/m² where it is small."]}, "run_times": {"this_property": ["r²SCAN single point with electric field gradients (3 atoms, 21,875 k-points): 11 s on 16 vCPUs (AMD EPYC).", "r²SCAN single point with electric field gradients (3 atoms, 8,424 k-points): 37 s on 4 vCPUs (Intel Xeon).", "r²SCAN single point (3 atoms, 4,725 k-points): 24 s on 4 vCPUs (Intel Xeon).", "Together these used 7.0 vCPU-minutes."]}}